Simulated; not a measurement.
{"formula": "MoTe2", "space_group": "C2/m", "property": "orbital make-up of the electronic states", "method": {"name": "r²SCAN+rVV10, with Löwdin's projections of the states", "program": "our DFT code", "known_error": "In our tests on 61 crystals, our DFT code and VASP agreed within 0.05 eV on a centre and 1 point on a share nine times in ten, but another choice of orbitals often changes a share by 10 to 60% of itself, and typically moves a centre by 0.1 eV, or by 0.3 for an early metal's d and 0.7 for a metal's p."}, "notes": ["Our DFT code projects the states on free atoms' orbitals, made orthogonal by Löwdin's method, and our own script averages over energy, so counts and shares are approximate.", "A shell's centre is the mean energy of the middle 80% of its filled states, over all its element's atoms, and its marks are the means around their 10% and 90% points. Its count includes its share of the bonds, so a formally empty shell has one too.", "Energies are from the Fermi level, and states are counted down to −17 eV. A shell may have gaps between its marks, so its centre is a mean and needn't be a level. Weight in a distant band can pull a mark far out, and the centre too.", "Densities of states are of both spins, and are converged to about 5%, except beside narrow peaks and in dips. Those at the Fermi level are averaged over about 0.1 eV, so beside a steep edge they take in its tail.", "The rest of the states lies in shells that aren't named, such as most elements' outer s, or in no orbital, as between the atoms. Most metals' empty p shells aren't projected on, so their neighbours' counts and shares take in part of that weight.", "These states are calculated without spin–orbit coupling, which would split Te 5p."], "structure": {"cell": {"a": 14.666, "b": 3.48, "c": 6.324, "beta": 102.8}, "sites": [["Mo", "4i", 0.2435, 0, 0.3164], ["Te", "4i", 0.1478, 0, 0.8762], ["Te", "4i", 0.3935, 0, 0.6548]], "relaxed_in": "r²SCAN+rVV10", "starting_structure": "a calculated one from the Alexandria database"}, "values": {"filled_shells": {"Mo 4d": {"electrons_per_atom": 5.4, "centre_eV": -2.64, "lower_mark_eV": -6.2, "upper_mark_eV": -1.0}, "Te 5s": {"electrons_per_atom": 1.8, "centre_eV": -11.48, "lower_mark_eV": -12.6, "upper_mark_eV": -7.2}, "Te 5p": {"electrons_per_atom": 4.1, "centre_eV": -3.19, "lower_mark_eV": -5.3, "upper_mark_eV": -1.0}}, "states_at_the_fermi_level_per_eV_per_atom": 0.24, "mean_states_per_eV_per_atom_in_ranges_from_the_fermi_level": {"−1.5 to 0 eV": 0.64, "−0.3 to 0 eV": 0.25, "0 to 0.3 eV": 0.23, "0 to 1.5 eV": 0.51}, "shares_at_the_fermi_level_percent": {"Te 5p": 60, "Mo 4d": 36, "Te 5s": 1, "the rest": 3}, "states_at_the_fermi_level_per_eV_per_atom_of_its_element": {"Mo 4d": 0.26, "Te 5s": 0.002, "Te 5p": 0.21}}, "ground_state": {"method": "r²SCAN+rVV10", "program": "our DFT code", "energy_above_hull_meV_per_atom": 17, "magnetic_order": "none"}, "notes_on_the_results": {"notes": ["Within 1.5 eV of the Fermi level the density of states, per eV and atom and averaged over about 0.1 eV, is highest (1.06) at the lower end of that range. Within 1.5 eV of the Fermi level it is lowest (0.19) at +0.10 eV.", "The remaining notes are on the crystal's structure and ground state.", "The crystal lies 17 meV per atom above another structure of this formula, a measured one (COD 9009147) in space group P6_3/mmc."]}, "run_times": {"this_property": ["Our DFT code, r²SCAN+rVV10 single point with density of states (6 atoms, 726 k-points, 3,971-point k-mesh for the density of states): 50 s on 16 vCPUs (AMD EPYC)."]}}